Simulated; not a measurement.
{"formula": "SrCo2O4", "space_group": "Pmmn", "property": "effective masses", "method": {"name": "r²SCAN+U without spin–orbit coupling or phonons, as the bare bands' conductivity masses, averaged over each edge's carriers at 300 K", "program": "The DFT code and BoltzTraP2 26.3.1"}, "notes": ["A carrier's mass is the harmonic mean over directions.", "The distance to the next band is the least at one k-point, among the states within 0.1 eV of the edge.", "Coordinates of k are in the reciprocal axes of the conventional cell.", "The remaining notes are on the crystal's structure and ground state.", "In a compound of low-spin Fe, Co or Ni without moments, the gap in r²SCAN+U can be too wide as well as too narrow."], "caution": "Some of these results are doubtful; see the notes after them.", "values": {"electron_mass_mₑ": 1.3, "electron_masses_by_direction_mₑ": {"along c": 1.1, "along a": 1.2, "along b": 1.7}, "electron_density_of_states_mass_mₑ": 1.6, "effective_density_of_conduction_states_at_300_K_per_cm3": 5e+19, "conduction_bottom_at": "zone-boundary point k = (0, 0, 0.5)", "distance_to_the_next_conduction_band_eV": 0.0, "hole_mass_mₑ": 3.4, "hole_masses_by_direction_mₑ": {"along a": 2.8, "along b": 3.3, "along c": 4.7}, "hole_density_of_states_mass_mₑ": 9.2, "effective_density_of_valence_states_at_300_K_per_cm3": 7e+20, "valence_top_at": "near k = (0.35, 0, 0.1)", "distance_to_the_next_valence_band_eV": 0.0}, "structure": {"origin_choice": 2, "cell": {"a": 5.697, "b": 11.413, "c": 4.946}, "sites": [["Sr", "2a", 0.25, 0.25, 0.1351], ["Sr", "2b", 0.25, 0.75, 0.4558], ["Co", "4c", 0, 0, 0], ["Co", "4e", 0.25, 0.0033, 0.5004], ["O", "4e", 0.25, 0.0876, 0.8295], ["O", "4e", 0.25, 0.5836, 0.1653], ["O", "8g", 0.0021, 0.5894, 0.6656]], "relaxed_in": "r²SCAN+U (U = 2.3 eV on Co)", "starting_structure": "a guess, made by putting other elements into another crystal's structure, and relaxing or resizing it with learned potentials"}, "ground_state": {"method": "r²SCAN+U", "program": "dft", "energy_above_hull_meV_per_atom": 0, "magnetic_order": "none"}, "notes_on_the_results": {"on_the_method": {"known_error": "We have no test on bands as narrow as its holes', whose masses depend strongly on the functional and the U, and whose real carriers often hop as small polarons."}}, "run_times": {"this_property": ["r²SCAN+U single point with band energies, 7 runs (28 atoms, 120 k-points): from 13 s (bands at 1 k-point) to 75 s (bands at 320 k-points) on 16 vCPUs (AMD EPYC), summing to 5.5 min.", "BoltzTraP2, band interpolation and Boltzmann transport (28 atoms, 18 bands, 736 irreducible k-points): 25 s on 4 vCPUs (AMD EPYC).", "Together these used 89 vCPU-minutes."]}}